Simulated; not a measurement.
{"formula": "Sr5Mn4O10(CO3)", "space_group": "Pm", "property": "magnetic ground state among collinear orders", "method": {"name": "r²SCAN+U (U = 1.7 eV on Mn)", "program": "dft", "known_error": "On oxides and halides with a U in our tests, it told rightly whether a magnet has a net moment or is an antiferromagnet in 158 of 184, missed measured ordered moments by 0.3 μB on average, and gave an order to 10 of 11 that really have none. Its competing phases and elements may have used any of our builds. Put on one zero, their energies agreed within 0.13 meV per atom in nine of ten, but about one magnetic run in fifty ended in another state."}, "notes": ["The moments are spins alone, and a site's is that within a sphere whose radius is about 0.4 of its atom's shortest bond.", "A label such as Mn1 counts that element's sites, in the structure's order.", "In our tests on oxides, the gap in r²SCAN with a U missed measured ones by 0.5 eV on average, and was about as often too wide as too narrow."], "caution": "Some of these results are doubtful; see the notes after them.", "structure": {"cell": {"a": 8.804, "b": 3.785, "c": 8.818, "beta": 90.28}, "sites": [["Sr", "1a", 0, 0, 0], ["Sr", "1a", 0.1805, 0, 0.6156], ["Sr", "1a", 0.3515, 0, 0.224], ["Sr", "1a", 0.5757, 0, 0.7943], ["Sr", "1a", 0.7932, 0, 0.4386], ["Mn", "1b", 0.0792, 0.5, 0.3123], ["Mn", "1b", 0.2805, 0.5, 0.9163], ["Mn", "1b", 0.4824, 0.5, 0.5155], ["Mn", "1b", 0.8809, 0.5, 0.7115], ["C", "1b", 0.6777, 0.5, 0.1097], ["O", "1a", 0.0522, 0, 0.2936], ["O", "1a", 0.3047, 0, 0.9308], ["O", "1a", 0.5022, 0, 0.4818], ["O", "1a", 0.8663, 0, 0.7352], ["O", "1b", 0.069, 0.5, 0.8124], ["O", "1b", 0.1737, 0.5, 0.1116], ["O", "1b", 0.2933, 0.5, 0.416], ["O", "1b", 0.3866, 0.5, 0.7306], ["O", "1b", 0.5315, 0.5, 0.1127], ["O", "1b", 0.6804, 0.5, 0.6154], ["O", "1b", 0.7562, 0.5, 0.2328], ["O", "1b", 0.7466, 0.5, 0.9799], ["O", "1b", 0.9837, 0.5, 0.5014]], "relaxed_in": "r²SCAN+U (U = 1.7 eV on Mn)", "starting_structure": "a calculated one from the Materials Project"}, "values": {"magnetic_order": "antiferromagnetic", "kind_of_order_is_decided_in_this_method": true, "net_moment_μB_per_formula_unit": 0.0, "site_moments_μB": {"Mn1": [3.22, -3.22], "Mn2": [3.24, -3.24], "Mn3": [3.22, -3.22], "Mn4": [3.23, -3.23], "O5": [0.04, -0.04], "O7": [0.04, -0.04], "O8": [0.05, -0.05], "O13": [0.04, -0.04]}, "list_of_orders": [{"order": "the ground state's order (spins opposed in all of the Mn1–Mn1 pairs at 3.78 Å, all of the Mn2–Mn2 pairs at 3.78 Å, all of the Mn3–Mn3 pairs at 3.78 Å, none of the Mn1–Mn4 pairs at 3.93 Å, all of the Mn3–Mn4 pairs at 3.93 Å and all of the Mn1–Mn2 pairs at 3.95 Å)", "energy_meV_per_magnetic_atom": -3.5}, {"order": "spins opposed in all of the Mn1–Mn1 pairs at 3.78 Å, all of the Mn2–Mn2 pairs at 3.78 Å, all of the Mn3–Mn3 pairs at 3.78 Å, none of the Mn1–Mn4 pairs at 3.93 Å, all of the Mn3–Mn4 pairs at 3.93 Å and none of the Mn1–Mn2 pairs at 3.95 Å", "energy_meV_per_magnetic_atom": -3.3}, {"order": "spins opposed in none of the Mn1–Mn1 pairs at 3.78 Å, none of the Mn2–Mn2 pairs at 3.78 Å, none of the Mn3–Mn3 pairs at 3.78 Å, none of the Mn1–Mn4 pairs at 3.93 Å, all of the Mn3–Mn4 pairs at 3.93 Å and all of the Mn1–Mn2 pairs at 3.95 Å", "energy_meV_per_magnetic_atom": -2.9}, {"order": "parallel spins", "energy_meV_per_magnetic_atom": 0}, {"order": "spins opposed in all of the Mn1–Mn1 pairs at 3.78 Å, all of the Mn2–Mn2 pairs at 3.78 Å, all of the Mn3–Mn3 pairs at 3.78 Å, all of the Mn1–Mn4 pairs at 3.93 Å, all of the Mn3–Mn4 pairs at 3.93 Å and all of the Mn1–Mn2 pairs at 3.95 Å", "energy_meV_per_magnetic_atom": 77}]}, "ground_state": {"method": "r²SCAN+U", "program": "dft", "energy_above_hull_meV_per_atom": 8}, "notes_on_the_results": {"notes": ["By their coarse meshes of k-points, the list's energies can be several meV off.", "Spins are opposed in all of the Mn1–Mn1 pairs at 3.79 Å and in all of the Mn2–Mn2 pairs at 3.79 Å. The pairs that O bridges at over 140° are Mn–O–Mn at 3.79 Å (159 to 165°) and 3.90 Å (179°), all opposed; Mn–O–Mn at 3.94 Å (177 to 179°), 1/3 opposed; and Mn–O–Mn at 3.97 Å (174 to 178°), all parallel.", "This is the lowest state found from 37 collinear starts. The list's distances and energies, per Mn, are from rougher runs with fewer k-points, on the structure relaxed from parallel spins. With the two compared states relaxed and with the full k-points, this state lies 10.3 meV per Mn below parallel spins. In rougher runs, whose k-points may differ, another magnetic order lies only 1.7 meV per Mn above the one that is given, and has a gap in r²SCAN+U that is about 1.2 eV narrower. The list leaves out further states, from −2.7 up.", "The electrons with a U may settle in several states, and this is the lowest that a search found in this cell."]}}